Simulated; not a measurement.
{"material": "amorphous Ta₆₅La₃₅ oxide", "nominal_atomic_percent": {"La": 11.11, "O": 68.25, "Ta": 20.63}, "how_its_cells_were_made": "The learned potential PET-MAD-S 1.6 cooled 6 melts of about 101 atoms (starting temperature 4000 to 4500 K) at 88 to 99 K/ps, with its pressure corrected to DFT's, to 45% of their starting temperature, and then to 300 K in a few ps. VASP, in r²SCAN+rVV10 without spin, then relaxed each glass's atoms and volume at 0 K. Springs kept the hot anions from pairing. So fast a quench leaves more disorder than a real glass has, and the composition may really crystallise or unmix.", "cell": "Number 5 of 6. One cell's values scatter about the glass's.", "atoms_in_the_cell": {"La": 11, "O": 69, "Ta": 21}, "structure": {"method": "A learned potential's quench, last relaxed in r²SCAN+rVV10 by our DFT code.", "cubic_cell_side_angstrom": 11.323, "positions_angstrom": {"La": [[9.25, 11.02, 0.85], [2.37, 6.26, 4.02], [8.16, 6.07, 10.04], [2.2, 2.46, 5.3], [2.5, 2.81, 1.52], [10.4, 11.16, 7.72], [2.58, 6.5, 10.48], [0.03, 9.16, 3.3], [6.51, 9.46, 8.23], [4.04, 9.58, 4.92], [8.04, 9.52, 4.72]], "O": [[5.09, 2.79, 5.42], [4.8, 6.0, 6.24], [10.0, 4.14, 6.67], [0.74, 2.47, 10.19], [4.49, 7.44, 3.96], [3.28, 1.29, 0.03], [10.15, 4.71, 11.03], [9.36, 2.5, 3.77], [3.2, 0.41, 5.93], [8.69, 9.25, 7.24], [5.88, 11.16, 4.61], [0.05, 1.31, 5.79], [3.23, 7.18, 8.25], [1.37, 4.78, 5.54], [10.46, 2.2, 0.93], [10.22, 10.36, 5.11], [8.56, 1.88, 10.79], [9.37, 7.05, 0.78], [0.23, 6.57, 7.28], [0.53, 6.93, 0.06], [3.68, 4.53, 8.53], [3.28, 3.95, 3.68], [6.05, 7.34, 8.78], [8.74, 6.29, 7.62], [4.28, 1.62, 2.86], [0.74, 4.44, 1.68], [2.48, 8.77, 3.02], [9.66, 4.85, 2.47], [7.49, 2.6, 7.02], [4.78, 10.85, 9.43], [3.55, 6.4, 1.64], [4.86, 10.05, 2.51], [3.36, 8.7, 0.15], [0.1, 9.05, 7.33], [9.92, 1.94, 8.68], [7.27, 7.47, 3.56], [5.95, 0.59, 0.67], [8.63, 3.91, 9.12], [7.25, 5.86, 0.97], [1.38, 8.47, 9.51], [1.06, 4.87, 9.01], [1.45, 3.01, 7.45], [7.66, 11.18, 2.64], [2.77, 4.09, 10.94], [3.98, 9.5, 7.34], [8.31, 0.69, 5.44], [2.15, 8.24, 5.79], [5.01, 3.75, 1.49], [5.62, 0.45, 7.05], [6.21, 8.35, 5.83], [9.79, 7.73, 5.27], [5.75, 7.66, 1.49], [7.33, 5.27, 5.5], [0.78, 2.48, 3.38], [9.79, 7.74, 9.45], [7.91, 0.15, 8.67], [10.46, 10.39, 9.95], [1.92, 10.66, 8.08], [6.07, 2.28, 9.69], [6.62, 2.08, 3.62], [3.47, 1.73, 8.78], [7.7, 9.1, 0.26], [5.04, 5.74, 10.63], [5.73, 5.21, 3.4], [0.33, 6.85, 2.87], [11.05, 9.37, 0.92], [10.68, 0.16, 2.84], [9.03, 8.97, 2.6], [6.51, 4.88, 8.1]], "Ta": [[3.6, 0.11, 7.74], [10.13, 0.86, 4.51], [5.88, 0.38, 2.62], [2.09, 8.65, 7.64], [0.41, 4.71, 7.14], [4.9, 5.93, 8.1], [5.37, 5.63, 1.1], [10.57, 3.2, 2.51], [8.11, 4.57, 7.03], [10.89, 5.96, 1.4], [9.96, 7.78, 7.08], [3.95, 8.41, 1.8], [5.13, 3.39, 3.51], [4.88, 1.04, 10.52], [6.07, 6.7, 4.81], [10.2, 2.95, 10.38], [2.27, 3.32, 9.29], [7.82, 7.85, 1.61], [6.48, 1.43, 5.67], [7.83, 1.96, 8.98], [11.08, 8.67, 10.47]]}}, "density": {"method": "The volume that VASP's r²SCAN+rVV10 gave after the learned potential's quench.", "known_error": "It was 4% from the measured density (root mean square) in 45 oxide glasses and dense films.", "g_per_cm3": 7.36}, "thermal_conductivity": {"method": "Calculated by the harmonic theory of Allen and Feldman, in r²SCAN+rVV10 without spin, by our plane-wave PAW DFT code. That relaxed the cell's atoms again at its volume, to 0.003 eV/Å, and found its force constants by perturbation theory, at 500 eV and Γ. They were interpolated to 4×4×4 wavevectors, with the long-ranged forces of the Born charges. A mode's diffusivity sums its couplings to the others by the heat flux, and we gave that sum's delta function a Gaussian's standard deviation of 1 meV, which is four spacings of the lower half of the modes. The modes have Bose–Einstein statistics, and the structure is frozen at every temperature. Anharmonicity, the long free paths of sound waves, any electrons' heat and a film's interfaces are left out.", "known_error": "It usually reads low, and it failed its check on films. For about 55 bulk oxide glasses at room temperature, it gave a median 0.8 of the measured value, and 0.65 to 1.1 for eight in ten. About a quarter of those were measured as diffusivities, which we multiplied by our own heat capacities. For 19 oxide and nitride films the median was 0.8 too, but that range was 0.5 to 1.6, and it predicted the changes between one laboratory's films no better than assuming none. In–Zn and In–Ga–Zn oxides read 0.45 to 0.75, and no oxide of Hf or Zr could be checked. Other temperatures are nearly unchecked, and the cold values can be much lower still, as Si₃N₄'s was at 100 K.", "at_300_k_w_per_m_k": 0.639, "along_x_y_and_z_at_300_k_w_per_m_k": [0.642, 0.648, 0.627], "by_temperature_w_per_m_k": {"100 K": 0.339, "150 K": 0.453, "200 K": 0.536, "250 K": 0.595, "300 K": 0.639, "400 K": 0.694, "500 K": 0.725, "600 K": 0.744}}, "dielectric_response": {"method": "Perturbation theory in r²SCAN+rVV10 by our DFT code, on a shifted 2×2×2 mesh, with the ions' part from the harmonic modes at Γ. One soft mode can dominate that part in a cell.", "known_error": "These weren't themselves checked against measurements. In 356 oxide cells both constants were a median 2% above those of a method in VASP, whose static constant erred by about 25% against measured oxides. That one was 1.6 to 1.8 times too high for five of nine films with much La or Zr, and only 0.4 to 0.6 of the four highest measured constants, those of Nb₂O₅, SrTa₂O₆, LaLuO₃ and a bismuth borate.", "electronic_dielectric_constant": 4.22, "static_dielectric_constant": 21.1, "mean_born_charges_e": {"La": 4.35, "O": -2.49, "Ta": 5.89}}, "run_times": ["r²SCAN+rVV10 relaxation, perturbation theory with a field and Allen–Feldman sums in our DFT code (101 atoms): 694 s on 16 vCPUs (AMD EPYC)."]}